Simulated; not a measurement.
{"formula": "Ru2Ge3", "space_group": "Pbcn", "property": "phonon spectrum", "method": {"name": "harmonic phonons by finite displacements in r²SCAN", "program": "The DFT code for the forces and phonopy 4.13 for the interpolation, with our own scripts for the force constants and sums", "known_error": "In our tests of r²SCAN on insulators without moments, the highest optical frequency at Γ, without any longitudinal shift, was typically 1.3% from the measured one (91 crystals) and the entropy at 298 K 1.2% (62), with nine in ten within about 6 and 4%, but one soft polar mode was 30% too low."}, "notes": ["The force constants are from frozen waves at 8 distinct wavevectors, on a superlattice that is at least 11 Å across.", "The LO–TO splitting is from Born charges and ε∞ found by perturbation theory with r²SCAN.", "The optical frequencies at Γ are without the shift of the longitudinal modes.", "The sums over the modes are given whether or not the crystal survives to each temperature, and leave out anharmonicity and thermal expansion.", "An instability between the calculated wavevectors could be missed, as could a weak one to a uniform strain.", "The Debye temperature is that of a Debye spectrum with the same mean frequency, and can lie far from the usual one, which rests on the sound waves.", "The dispersion's lines are in the reciprocal axes of the conventional cell, and run from Γ up to the wave that doubles the primitive cell. A point with * is interpolated, which is least sure for the lowest branches, and can make a real mode imaginary. At ζ = 0 the longitudinal modes have their shift for that direction. Only the lowest and the highest modes are listed, and … stands for the rest.", "Wavevectors q are in the reciprocal axes of the conventional cell.", "The remaining notes are on the crystal's structure and ground state.", "In an intermetallic compound, boride, carbide or silicide of a transition metal, the gap in r²SCAN can be too wide as well as too narrow."], "values": {"has_imaginary_modes": false, "highest_frequency_cm-1": 347, "optical_frequencies_at_gamma_cm-1": [54, 64, 65, 72, 75, 76, 82, 85, 86, 91, 92, 97, 104, 108, 109, 111, 114, 117, 120, 123, 125, 127, 128, 129, 132, 138, 138, 138, 139, 139, 141, 142, 144, 148, 148, 152, 154, 157, 161, 166, 168, 170, 171, 171, 173, 174, 175, 175, 175, 175, 178, 178, 181, 187, 187, 189, 190, 190, 194, 196, 196, 198, 199, 200, 202, 202, 207, 207, 209, 209, 211, 214, 216, 218, 219, 222, 224, 227, 228, 229, 231, 232, 232, 236, 238, 242, 242, 249, 250, 253, 253, 255, 262, 263, 265, 277, 277, 280, 285, 286, 288, 294, 295, 296, 296, 296, 304, 305, 307, 308, 309, 312, 315, 321, 321, 322, 328], "highest_longitudinal_frequency_at_gamma_cm-1": 347, "frequencies_at_zone_boundary_cm-1": {"q = (1/2, 0, 0)": [46, 46, 47, 47, 64, 64, 72, 72, 81, 81, 82, 82, 86, 86, 95, 95, 108, 108, 116, 116, 120, 120, 126, 126, 127, 127, 131, 131, 131, 131, 137, 137, 141, 141, 144, 144, 147, 147, 157, 157, 160, 160, 162, 162, 172, 172, 172, 172, 176, 176, 181, 181, 182, 182, 185, 185, 187, 187, 189, 189, 191, 191, 195, 195, 197, 197, 202, 202, 211, 211, 211, 211, 213, 213, 215, 215, 219, 219, 219, 219, 222, 222, 229, 229, 231, 231, 240, 240, 244, 244, 250, 250, 253, 253, 257, 257, 267, 267, 276, 276, 285, 285, 287, 287, 295, 295, 300, 300, 303, 303, 307, 307, 310, 310, 313, 313, 321, 321, 333, 333], "q = (0, 1/2, 0)": [52, 52, 62, 62, 64, 64, 75, 75, 90, 90, 92, 92, 95, 95, 99, 99, 99, 99, 103, 103, 115, 115, 121, 121, 124, 124, 128, 128, 136, 136, 139, 139, 144, 144, 146, 146, 150, 150, 151, 151, 161, 161, 165, 165, 167, 167, 170, 170, 174, 174, 178, 178, 180, 180, 181, 181, 188, 188, 190, 190, 192, 192, 196, 196, 200, 200, 202, 202, 207, 207, 208, 208, 212, 212, 215, 215, 219, 219, 219, 219, 223, 223, 231, 231, 234, 234, 239, 239, 241, 241, 243, 243, 252, 252, 253, 253, 277, 277, 278, 278, 284, 284, 292, 292, 293, 293, 299, 299, 299, 299, 303, 303, 312, 312, 316, 316, 323, 323, 338, 338], "q = (1/2, 1/2, 0)": [56, 56, 58, 58, 72, 72, 76, 76, 81, 81, 84, 84, 91, 91, 98, 98, 101, 101, 104, 104, 118, 118, 123, 123, 128, 128, 128, 128, 131, 131, 138, 138, 144, 144, 145, 145, 153, 153, 156, 156, 161, 161, 162, 162, 169, 169, 170, 170, 175, 175, 177, 177, 181, 181, 182, 182, 186, 186, 187, 187, 188, 188, 194, 194, 200, 200, 205, 205, 207, 207, 209, 209, 210, 210, 216, 216, 218, 218, 226, 226, 227, 227, 229, 229, 235, 235, 236, 236, 237, 237, 249, 249, 251, 251, 252, 252, 274, 274, 278, 278, 282, 282, 292, 292, 295, 295, 296, 296, 302, 302, 305, 305, 309, 309, 318, 318, 323, 323, 333, 333], "q = (0, 0, 1/2)": [57, 57, 70, 70, 74, 74, 82, 82, 91, 91, 101, 101, 104, 104, 107, 107, 114, 114, 117, 117, 117, 117, 118, 118, 132, 132, 136, 136, 139, 139, 146, 146, 147, 147, 150, 150, 151, 151, 155, 155, 157, 157, 162, 162, 166, 166, 168, 168, 170, 170, 174, 174, 182, 182, 187, 187, 189, 189, 190, 190, 190, 190, 193, 193, 195, 195, 202, 202, 206, 206, 211, 211, 213, 213, 219, 219, 223, 223, 224, 224, 225, 225, 233, 233, 234, 234, 237, 237, 245, 245, 249, 249, 254, 254, 266, 266, 274, 274, 276, 276, 284, 284, 292, 292, 294, 294, 294, 294, 296, 296, 299, 299, 301, 301, 306, 306, 317, 317, 328, 328], "q = (1/2, 1/2, 1/2)": [62, 62, 62, 62, 78, 78, 78, 78, 99, 99, 99, 99, 108, 108, 108, 108, 114, 114, 114, 114, 122, 122, 122, 122, 129, 129, 129, 129, 138, 138, 138, 138, 144, 144, 144, 144, 156, 156, 156, 156, 162, 162, 162, 162, 167, 167, 167, 167, 177, 177, 177, 177, 179, 179, 179, 179, 189, 189, 189, 189, 191, 191, 191, 191, 202, 202, 202, 202, 209, 209, 209, 209, 217, 217, 217, 217, 224, 224, 224, 224, 228, 228, 228, 228, 236, 236, 236, 236, 244, 244, 244, 244, 257, 257, 257, 257, 278, 278, 278, 278, 287, 287, 287, 287, 295, 295, 295, 295, 298, 298, 298, 298, 308, 308, 308, 308, 318, 318, 318, 318], "q = (0, 1/2, 1/2)": [62, 62, 62, 62, 78, 78, 78, 78, 97, 97, 97, 97, 108, 108, 108, 108, 117, 117, 117, 117, 122, 122, 122, 122, 132, 132, 132, 132, 136, 136, 136, 136, 146, 146, 146, 146, 152, 152, 152, 152, 161, 161, 161, 161, 169, 169, 169, 169, 174, 174, 174, 174, 180, 180, 180, 180, 189, 189, 189, 189, 196, 196, 196, 196, 200, 200, 200, 200, 213, 213, 213, 213, 214, 214, 214, 214, 222, 222, 222, 222, 227, 227, 227, 227, 234, 234, 234, 234, 247, 247, 247, 247, 258, 258, 258, 258, 277, 277, 277, 277, 287, 287, 287, 287, 295, 295, 295, 295, 299, 299, 299, 299, 308, 308, 308, 308, 318, 318, 318, 318], "q = (1/2, 0, 1/2)": [64, 64, 64, 64, 79, 79, 79, 79, 96, 96, 96, 96, 102, 102, 102, 102, 115, 115, 115, 115, 121, 121, 121, 121, 136, 136, 136, 136, 138, 138, 138, 138, 147, 147, 147, 147, 157, 157, 157, 157, 161, 161, 161, 161, 168, 168, 168, 168, 174, 174, 174, 174, 178, 178, 178, 178, 184, 184, 184, 184, 192, 192, 192, 192, 203, 203, 203, 203, 211, 211, 211, 211, 214, 214, 214, 214, 223, 223, 223, 223, 229, 229, 229, 229, 237, 237, 237, 237, 246, 246, 246, 246, 259, 259, 259, 259, 274, 274, 274, 274, 289, 289, 289, 289, 294, 294, 294, 294, 299, 299, 299, 299, 305, 305, 305, 305, 322, 322, 322, 322]}, "dispersion_cm-1": {"(ζ, 0, 0)": {"ζ = 0": [0, 0, 0, 54, 64, 65, 72, 75, 76, 85, 86, 88, 91, 92, 97, 104, 109, "…", 321, 321, 322, 328, 336], "ζ = 1/4*": [24, 26, 41, 56, 60, 66, 70, 72, 73, 78, 84, 89, 92, 96, 98, "…", 319, 321, 321, 330, 335], "ζ = 1/2": [46, 46, 47, 47, 64, 64, 72, 72, 81, 81, 82, 82, 86, 86, 95, 95, 108, 108, 116, 116, 120, 120, 126, 126, 127, 127, 131, 131, 131, 131, "…", 307, 307, 310, 310, 313, 313, 321, 321, 333, 333]}, "(0, ζ, 0)": {"ζ = 0": [0, 0, 0, 54, 65, 72, 75, 76, 82, 85, 86, 91, 92, 97, 104, 107, 107, "…", 321, 321, 322, 328, 347], "ζ = 1/4*": [31, 31, 52, 56, 66, 69, 72, 74, 81, 86, 90, 92, 94, 96, 97, "…", 320, 321, 326, 328, 345], "ζ = 1/2": [52, 52, 62, 62, 64, 64, 75, 75, 90, 90, 92, 92, 95, 95, 99, 99, 99, 99, 103, 103, 115, 115, 121, 121, 124, 124, 128, 128, 136, 136, 139, 139, "…", 303, 303, 312, 312, 316, 316, 323, 323, 338, 338]}, "(0, 0, ζ)": {"ζ = 0": [0, 0, 0, 54, 64, 65, 72, 76, 76, 82, 85, 86, 91, 92, 104, 107, 109, "…", 321, 321, 322, 323, 339], "ζ = 1/4*": [44, 47, 58, 61, 75, 78, 78, 80, 81, 85, 89, 91, 92, 97, 101, "…", 315, 316, 320, 322, 335], "ζ = 1/2": [57, 57, 70, 70, 74, 74, 82, 82, 91, 91, 101, 101, 104, 104, 107, 107, 114, 114, 117, 117, 117, 117, 118, 118, 132, 132, 136, 136, 139, 139, "…", 299, 299, 301, 301, 306, 306, 317, 317, 329, 329]}}, "density_of_states": {"bin_width_cm-1": 20, "percent_of_modes": [0, 0, 2, 5, 5, 7, 8, 9, 10, 10, 10, 9, 7, 4, 8, 6, 2, 0]}, "mean_frequency_cm-1": 193, "mean_frequency_by_element_cm-1": {"Ru": 203, "Ge": 187}, "debye_temperature_of_the_mean_frequency_K": 370, "widest_gap_cm-1": 0, "zero_point_energy_meV_per_atom": 35.9, "vibrational_free_energy_meV_per_atom": {"50 K": 36, "100 K": 33, "200 K": 17, "298 K": -9, "600 K": -131, "1000 K": -352}, "vibrational_entropy_J_per_K_mol_atoms": {"50 K": 2.1, "100 K": 8.6, "200 K": 21.0, "298 K": 29.8, "600 K": 46.5, "1000 K": 59.1}, "isochoric_heat_capacity_J_per_K_mol_atoms": {"50 K": 5.2, "100 K": 13.9, "200 K": 21.0, "298 K": 23.0, "600 K": 24.4, "1000 K": 24.8}, "isochoric_specific_heat_at_298_K_J_per_g_K": 0.274, "mean_on_site_force_constant_N_per_m": {"Ru": 269, "Ge": 174}, "rms_displacement_along_one_axis_at_298_K_Å": {"Ru": 0.055, "Ge": 0.077}, "rms_displacement_along_one_axis_at_0_K_Å": {"Ru": 0.031, "Ge": 0.039}, "rms_displacement_by_axis_at_298_K_Å": {"Ru": {"a": 0.055, "b": 0.056, "c": 0.053}, "Ge": {"a": 0.077, "b": 0.081, "c": 0.072}}}, "measured": ["Measured: Debye temperature 435 K (room-temperature modification, 1.5 to 5 K, calorimetric, heat capacity)."], "structure": {"cell": {"a": 11.462, "b": 9.248, "c": 5.726}, "sites": [["Ru", "4c", 0, 0.0434, 0.25], ["Ru", "4c", 0, 0.5741, 0.25], ["Ru", "8d", 0.2462, 0.1877, 0.2414], ["Ge", "8d", 0.074, 0.2158, 0.9591], ["Ge", "8d", 0.1344, 0.3989, 0.4025], ["Ge", "8d", 0.1749, 0.0666, 0.5878]], "relaxed_in": "r²SCAN", "starting_structure": "a calculated one from the Materials Project"}, "ground_state": {"method": "r²SCAN", "program": "dft", "energy_above_hull_meV_per_atom": 0, "magnetic_order": "none"}, "notes_on_the_results": {"notes": ["The zone's boundary is listed only where a wave doubles the cell. The softest mode there has 55% of its kinetic energy on Ge and 45% on Ru, and moves the atoms mostly along c.", "The spectrum has no gap wider than 6 cm⁻¹."]}, "run_times": {"this_property": ["r²SCAN single point, 140 runs: from 42 s (40 atoms, 96 k-points) to 5.5 min (80 atoms, 48 k-points) on 16 vCPUs, summing to 8.1 h.", "r²SCAN DFPT permittivity and Born charges with their ground state (40 atoms, 72 k-points, further k-points of its own for the field's response): 7.0 min on 16 vCPUs (AMD EPYC).", "phonopy, phonon spectrum and thermal properties from given force constants (40 atoms): 8 s on 4 vCPUs (AMD EPYC).", "phonopy, phonon density of states from given force constants (40 atoms): 4 s on 4 vCPUs (AMD EPYC).", "phonopy, phonon dispersion from given force constants (40 atoms): 3 s on 4 vCPUs (AMD EPYC).", "Together these used 131 vCPU-hours."]}}